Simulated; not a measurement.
{"formula": "In2MoO6", "space_group": "P4_2/mnm", "property": "self-trapping of a carrier as a small polaron", "of": {"carrier": "electron"}, "method": {"name": "r²SCAN supercell at one k-point, searched from several distortions in PBEsol, with the carrier's self-interaction avoided by taking its energy from an orbital of the distorted, neutral cell and its forces from a run with a twentieth of it, and corrected for the cell's size", "program": "VASP 6.6.1, with our DFT code for the permittivities, and pydefect 0.10.1 for the correction", "known_error": "In 34 cases in oxides and halides, of which only three were free holes, it agreed with measurement on whether a carrier traps itself."}, "notes": ["A starting distortion around a single atom was calculated for Mo and In, and for no other element.", "The remaining notes are on the crystal's structure and ground state.", "The gap in r²SCAN is typically 20 to 30% too narrow, by our tests."], "structure": {"cell": {"a": 4.815, "c": 9.549}, "sites": [["In", "4e", 0, 0, 0.3354], ["Mo", "2a", 0, 0, 0], ["O", "4f", 0.2827, 0.2827, 0], ["O", "8j", 0.3118, 0.3118, 0.3505]], "relaxed_in": "r²SCAN", "starting_structure": "a calculated one from the Alexandria database"}, "values": {"trapping_energy_eV": 0.0}, "ground_state": {"method": "r²SCAN", "program": "our DFT code", "energy_above_hull_meV_per_atom": 79, "magnetic_order": "none"}, "notes_on_the_results": {"notes": ["The supercell has 72 atoms, and its images lie 9.6 Å apart. In that cell, at one mean-value k-point, away from Γ, VASP relaxed two starting distortions with PBEsol, and then with r²SCAN the lowest that stayed localised and the likeliest that didn't. In r²SCAN, at that k-point, the undistorted cell's lowest empty orbital is 72% on Mo, 15% on In and 14% on O, counting only what lies within spheres about the atoms, which would miss much of it if it is s-like. The electron's level is the energy of the lowest empty orbital of the distorted, neutral cell.", "A localised electron is only metastable, and costs 0.00 eV more than a free one at the conduction-band bottom. So the trapping energy is given as 0, though that cost is within this method's error. Its level lies 0.58 eV below that edge, and the distortion costs 0.58 eV.", "64% of its orbital is on one Mo. The Mo's 6 bonds to O, of 1.92 Å, lengthen by between 0.00 and 0.06 Å.", "These energies already include pydefect's correction for the cell's small size, mostly for the ions' polarisation beyond it. It lowers the electron's energy by 0.29 eV and deepens its level by 0.58 eV, but those parts depend on the supercell, and only the totals belong to the crystal. The correction uses a high-frequency permittivity of 5.6 to 6.2 by axis, and a static permittivity of 38 to 40 by axis."]}, "run_times": {"this_property": ["Our DFT code, r²SCAN single point (18 atoms, 75 k-points): 8 s on 4 vCPUs (Intel Xeon 6975P-C).", "Our DFT code, r²SCAN DFPT Γ-point phonons, permittivity and Born charges with their ground state (18 atoms, 100 k-points, further k-points of its own for the field's response): 76 s on 16 vCPUs (AMD EPYC).", "pydefect, finite-size charge corrections, 3 runs: 2 to 4 s each on 4 vCPUs (Intel Xeon), summing to 8 s."]}}